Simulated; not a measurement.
{"formula": "La2Cu3Ga5", "space_group": "P-4m2", "property": "electric field gradients and quadrupole couplings", "method": {"name": "r²SCAN", "program": "dft", "known_error": "In our tests on 74 crystals, 83 quadrupole couplings of various elements lay typically 10% from the measured ones, and within 25% four times in five, though small ones can be far off."}, "notes": ["The gradients are for atoms at rest. Vzz is the tensor's principal value of largest size. A coupling is the size of eQVzz/h, for the isotope's tabulated quadrupole moment Q (Stone, IAEA, INDC(NDS)-0833, 2021). A site's number counts its element's sites in the structure's order."], "caution": "Some of these results are doubtful; see the notes after them.", "values": {"sites": {"La": {"Vzz_1e21_V_per_m2": -4.47, "asymmetry": 0.09, "isotope": "139La", "quadrupole_coupling_size_MHz": 22.3, "highest_NQR_line_MHz": 4.77}, "Cu1": {"Vzz_1e21_V_per_m2": 6.07, "asymmetry": 0.0, "Vzz_axis": "along c", "isotope": "63Cu", "quadrupole_coupling_size_MHz": 32.3, "highest_NQR_line_MHz": 16.1}, "Cu2": {"Vzz_1e21_V_per_m2": 2.56, "asymmetry": 0.32, "Vzz_axis": "at right angles to c", "isotope": "63Cu", "quadrupole_coupling_size_MHz": 13.6, "highest_NQR_line_MHz": 6.92}, "Ga1": {"Vzz_1e21_V_per_m2": -2.23, "asymmetry": 0.0, "isotope": "69Ga", "quadrupole_coupling_size_MHz": 9.22, "highest_NQR_line_MHz": 4.61}, "Ga2": {"Vzz_1e21_V_per_m2": -6.72, "asymmetry": 0.0, "isotope": "69Ga", "quadrupole_coupling_size_MHz": 27.8, "highest_NQR_line_MHz": 13.9}, "Ga3": {"Vzz_1e21_V_per_m2": -5.89, "asymmetry": 0.0, "isotope": "69Ga", "quadrupole_coupling_size_MHz": 24.4, "highest_NQR_line_MHz": 12.2}, "Ga4": {"Vzz_1e21_V_per_m2": -2.07, "asymmetry": 0.27, "isotope": "69Ga", "quadrupole_coupling_size_MHz": 8.55, "highest_NQR_line_MHz": 4.32}}}, "structure": {"cell": {"a": 4.336, "c": 10.038}, "sites": [["La", "2g", 0, 0.5, 0.2365], ["Cu", "1a", 0, 0, 0], ["Cu", "2g", 0, 0.5, 0.8882], ["Ga", "1b", 0.5, 0.5, 0], ["Ga", "1c", 0.5, 0.5, 0.5], ["Ga", "1d", 0, 0, 0.5], ["Ga", "2g", 0, 0.5, 0.6497]], "relaxed_in": "r²SCAN", "starting_structure": "a calculated one from the Alexandria database"}, "ground_state": {"method": "r²SCAN", "program": "dft", "energy_above_hull_meV_per_atom": 74, "magnetic_order": "none"}, "notes_on_the_results": {"notes": ["By Löwdin's projections, Cu1's d orbitals hold 9.75 electrons, and dxy + dx²−y² − (dxz + dyz)/2 − dz² is 0.00, with z along the axis of Vzz; Cu2's d orbitals hold 9.70 electrons, and dxy + dx²−y² − (dxz + dyz)/2 − dz² is −0.03, with z along the axis of Vzz. These counts move charge from anions to cations, so they compare only between sites with like neighbours, and to about 0.03 electron. A positive imbalance makes Vzz more positive, but uneven p orbitals, which aren't counted, often outweigh it.", "At La, Ga1, Ga2, Ga3 and Ga4, a coarser mesh of k-points may change the gradient by up to a quarter, or by 0.04 × 10²¹ V/m² where it is small.", "The remaining notes are on the crystal's structure and ground state.", "Another structure of this formula, one from Alexandria in space group Ibam, lies 74 meV per atom below the crystal."]}, "run_times": {"this_property": ["r²SCAN single point with electric field gradients (10 atoms, 2,048 k-points): 55 s on 16 vCPUs (Intel Xeon).", "r²SCAN single point with electric field gradients (10 atoms, 968 k-points): 90 s on 4 vCPUs (Intel Xeon).", "r²SCAN single point (10 atoms, 486 k-points): 69 s on 4 vCPUs (Intel Xeon).", "Together these used 25 vCPU-minutes."]}}